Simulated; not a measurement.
{"formula": "YV6Ge6", "space_group": "P6/mmm", "property": "phonon-limited electrical resistivity", "method": {"name": "Harmonic phonons and their coupling to the electrons by linear response in r²SCAN, without spin–orbit coupling, and then the Boltzmann equation, whose result our own script scales to the converged plasma energy", "program": "dft", "known_error": "In our tests it gave 0.35 to 1.6 times the measured resistivities of 37 compounds, and typically 0.85 times."}, "notes": ["The mesh of phonons stands for a supercell 16 Å wide. The electrons' smearing of 0.4 eV, with which the phonons were calculated, can hide a weak charge-density wave. For the sums over the Fermi surface, the phonons and their coupling were interpolated onto a much denser mesh.", "The resistivity that is given without an axis is the inverse of the conductivity's mean over directions, the mean free path is a mean too, and the plasma energy a root mean square.", "In our tests on 20 superconductors, λ in r²SCAN was typically 1.5 times the value inferred from experiment."], "caution": "Some of these results are doubtful; see the notes after them.", "structure": {"cell": {"a": 5.225, "c": 8.429}, "sites": [["Y", "1a", 0, 0, 0], ["V", "6i", 0.5, 0, 0.2516], ["Ge", "2c", "1/3", "2/3", 0], ["Ge", "2d", "1/3", "2/3", 0.5], ["Ge", "2e", 0, 0, 0.3406]], "relaxed_in": "r²SCAN", "starting_structure": "a guess, made by putting other elements into another crystal's structure, and relaxing or resizing it with learned potentials"}, "values": {"resistivity_300K_microohm_cm": 35, "resistivity_by_axis_300K_microohm_cm": {"a": 26, "c": 100}, "resistivity_rise_300K_percent_per_K": 0.39, "resistivity_77K_microohm_cm": 4.0, "resistivity_of_8nm_wire_along_best_of_three_axes_300K_microohm_cm": 48, "current_weighted_mean_free_path_300K_nm": 10, "drude_lifetime_300K_fs": 25, "electronic_thermal_conductivity_by_wiedemann_franz_300K_W_per_m_K": 21, "plasma_energy_eV": 2.4, "plasma_energy_by_axis_eV": {"a": 2.8, "c": 1.4}, "root_mean_square_fermi_speed_1e6_m_per_s": 0.35, "states_of_both_spins_at_fermi_level_per_eV_per_atom": 0.28, "electron_phonon_coupling_lambda": 0.18, "transport_electron_phonon_coupling": 0.2, "phonon_energy_below_which_half_of_the_transport_coupling_lies_meV": 23, "phonon_energy_below_which_half_of_the_resistivity_at_77K_lies_meV": 16}, "ground_state": {"method": "r²SCAN", "program": "dft", "energy_above_hull_meV_per_atom": 0, "magnetic_order": "none"}, "notes_on_the_results": {"notes": ["In μΩ cm, the resistivity is 1207 times the transport coupling, λ_tr, over the square of the plasma energy in eV, times 0.92 for how fully 300 K excites the phonons, and times 0.91 for the rest: the current favours the states that scatter least, and the bands change within kT of the Fermi level. The rise with temperature and the value at 77 K are by Ziman's formula, which at 77 K lay 10 to 80% above the full Boltzmann equation in our tests.", "The wire is a square one along a, the best of three directions at right angles, whose walls scatter every electron diffusely. Wires in other directions may differ: in our two tests on cubic metals, they gave up to 7% more in NiAl, and about twice as much in ReO₃.", "The mean free path isn't scaled to the converged plasma energy, and its convergence with the mesh for the Fermi surface wasn't checked. With an eighth of the points on the mesh for the Fermi surface, the resistivity comes out within 1%, and the wire's differs by under 1%. The full mesh's density of states is within 3% of the converged one. The phonons' own mesh wasn't refined. At q = (0.5, 0, 0) and q = (0.5, 0, 0.5) in the reciprocal axes of the cell that is given, where a distortion would double the primitive cell, the phonons are merely interpolated, so an instability there could be missed."]}, "run_times": {"this_property": ["r²SCAN single point, 2 runs (13 atoms): 9 s (75 k-points) and 30 s (600 k-points) on 4 vCPUs (Intel Xeon).", "r²SCAN relaxation (13 atoms, 245 k-points, 5 steps): 10 s on 16 vCPUs (Intel Xeon).", "r²SCAN DFPT electron–phonon coupling with its ground state, Boltzmann resistivity and Eliashberg equations (13 atoms, 144 k-points, 18-point q-mesh, 3,888-point fine k- and q-mesh): 15 min on 60 vCPUs (Intel Xeon).", "Together these used 15 vCPU-hours."]}}